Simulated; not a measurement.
{"formula": "LiHAt", "space_group": "C2/m", "property": "refractive index and optical absorption", "method": {"name": "r²SCAN+rVV10 by independent particles, moved to HSE06's gap, without excitons, local fields, phonons or spin–orbit coupling", "program": "dft", "known_error": "In our tests on 54 crystals with direct gaps over 1.2 eV, it missed the refractive index measured below the gap by 3% on average, while Abbe numbers were about a quarter too high, and absorption near the edge was often only half the measured."}, "notes": ["Local fields would lower the index and the absorption most for light polarised perpendicular to its layers. In our tests on four layered semiconductors, that index less the one within the layers was 0.2 to 0.6 too high, so a large birefringence may be half the real one, and a small one many times too small or of the wrong sign. If p, d or f levels of At form a band edge, spin–orbit coupling mixes them, which can shrink the spread between polarisations.", "The onsets rest on HSE06's gap, which is too narrow in such halides, and leave out excitons, which lower a real edge and so take back part of that error. In our tests on five, that gap lay from 1.5 eV under the measured edge of absorption to 0.3 above it.", "Coordinates of k are in the reciprocal axes of the conventional cell.", "The remaining notes are on the crystal's structure and ground state.", "Nearly all the compounds of At from which the hull is built are copies of like elements' compounds, so a missing competing phase is likelier than usual.", "Spin–orbit coupling, left out unless a result names it, is strong in At. In our r²SCAN tests it raised four astatides' formation energies by 0.2 eV per At atom, lowered KAtF₄'s by as much, and narrowed the astatides' gaps by up to 0.9 eV.", "The gap in r²SCAN+rVV10 is typically 20 to 30% too narrow, by our tests.", "With spin–orbit coupling a gap in r²SCAN+rVV10 is usually too narrow, so it needn't be nearer the real one than the gap without."], "caution": "Some of these results are doubtful; see the notes after them.", "structure": {"cell": {"a": 8.179, "b": 4.746, "c": 8.427, "beta": 90.24}, "sites": [["Li", "4i", 0.1677, 0, 0.3762], ["H", "4i", 0.4627, 0, -0.0254], ["At", "4i", 0.1671, 0, 0.7198]], "relaxed_in": "r²SCAN+rVV10", "starting_structure": "a guess, made by putting other elements into another crystal's structure, with its cell estimated from like compounds, by learned potentials and a fit to DFT's volumes"}, "values": {"refractive_index_at_long_wavelengths": 1.83, "electronic_permittivity": 3.35, "refractive_index_at_589_nm": 1.88, "refractive_index_at_589_nm_by_polarisation": {"at 26° from c": 1.86, "along b": 1.88, "at 27° from a": 1.91}, "birefringence_at_long_wavelengths": 0.045, "birefringence_at_589_nm": 0.05, "abbe_number": 23, "onset_of_direct_absorption_at_1_per_μm_eV": 4.97, "onset_above_band_gap_eV": 0.02, "onset_of_direct_absorption_at_10_per_μm_eV": 5.08, "direct_absorption_at_589_nm_per_μm": 0, "efficiency_of_an_ideal_solar_cell_0.5_μm_thick_by_direct_absorption_percent": 0.0}, "ground_state": {"method": "r²SCAN+rVV10", "program": "dft", "energy_above_hull_meV_per_atom": 27, "magnetic_order": "none"}, "notes_on_the_results": {"notes": ["Every transition is moved up by 0.38 eV, which makes the least direct gap 4.97 eV, as in HSE06. That is also its band gap, to within 0.02 eV.", "The transition across r²SCAN+rVV10's least direct gap, at the zone-boundary point k = (0, 0, 0.5), is allowed: its Kane energy 2|p|²/m is 8.81 eV, as a mean over polarisations. That is summed over the 2 transitions within about 0.03 eV of the lowest.", "Some polarisation reaches 1 per μm at 4.97 eV, and at 5.06 eV all of them do, a spread of 0.09 eV. The first polarisation lies along a and the last along c, 86° apart.", "Up to 12 eV, the mean ε₂, smoothed by 0.1 eV, has peaks of 6.9 at 6.5 eV and 8.2 at 7.9 eV.", "Spin–orbit coupling, which is left out, narrows the least direct gap by 0.95 eV, and may move the onsets by as much."]}, "run_times": {"this_property": ["HSE06 single point with band energies (6 atoms, 36 k-points, bands at 3 k-points): 16 s on 16 vCPUs (Intel Xeon).", "r²SCAN+rVV10 single point with independent-particle optics, 2 runs (6 atoms, 96 k-points): 17 s (1 k-point for the optics, 17 empty bands) and 3.2 min (30 empty bands, k·p interpolation between the k-points) on 4 vCPUs (Intel Xeon).", "Together these used 18 vCPU-minutes."]}}